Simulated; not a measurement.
{"formula": "Zn2Ni11O13", "space_group": "Immm", "property": "refractive index and optical absorption", "method": {"name": "r²SCAN+U by independent particles, moved to HSE06's gap, without excitons, local fields, phonons or spin–orbit coupling", "program": "dft", "known_error": "We have no test on magnets, and in our tests on 54 other crystals with direct gaps over 1.2 eV, it missed the refractive index measured below the gap by 3% on average."}, "notes": ["In a magnet one shift for all transitions is crude, and those within an ion's own shell, which colour many such crystals, are missing.", "The onsets share the error of HSE06's gap. In our tests on 44 magnetic insulators of 3d metals, HSE06 missed the measured gap, mostly an edge of absorption, by 0.7 eV on average, and was usually too wide.", "The remaining notes are on the crystal's structure and ground state.", "In our tests on oxides of divalent Mn or Ni, the gap in r²SCAN with a U was mostly too narrow, by up to 1.8 eV.", "r²SCAN+U can choose the wrong magnetic order, or give one to a crystal that really has none."], "caution": "Some of these results are doubtful; see the notes after them.", "values": {"refractive_index_at_long_wavelengths": 2.17, "electronic_permittivity": 4.73, "refractive_index_at_589_nm": 2.24, "refractive_index_at_589_nm_by_polarisation": {"along a": 2.23, "along b": 2.24, "along c": 2.24}, "birefringence_at_long_wavelengths": 0.009, "birefringence_at_589_nm": 0.01, "abbe_number": 25, "onset_of_direct_absorption_at_1_per_μm_eV": 4.72, "onset_above_band_gap_eV": 0.58, "onset_of_direct_absorption_at_10_per_μm_eV": 4.97, "direct_absorption_at_589_nm_per_μm": 0, "efficiency_of_an_ideal_solar_cell_0.5_μm_thick_by_direct_absorption_percent": 0.0}, "structure": {"cell": {"a": 2.967, "b": 4.193, "c": 38.604}, "sites": [["Zn", "4i", 0, 0, 0.1537], ["Ni", "2a", 0, 0, 0], ["Ni", "4i", 0, 0, 0.0764], ["Ni", "4i", 0, 0, 0.231], ["Ni", "4i", 0, 0, 0.3076], ["Ni", "4i", 0, 0, 0.3851], ["Ni", "4i", 0, 0, 0.4617], ["O", "2d", 0.5, 0, 0.5], ["O", "4j", 0.5, 0, 0.0382], ["O", "4j", 0.5, 0, 0.1144], ["O", "4j", 0.5, 0, 0.193], ["O", "4j", 0.5, 0, 0.2694], ["O", "4j", 0.5, 0, 0.3463], ["O", "4j", 0.5, 0, 0.4234]], "relaxed_in": "r²SCAN+U (U = 2.4 eV on Ni)", "starting_structure": "a calculated one from the Materials Project"}, "ground_state": {"method": "r²SCAN+U", "program": "dft", "energy_above_hull_meV_per_atom": 18, "magnetic_order": "antiferromagnetic"}, "notes_on_the_results": {"notes": ["Every transition is moved up by 1.02 eV, which makes the least direct gap 4.18 eV, as in HSE06. The band gap in HSE06 is 4.14 eV, and without phonons nothing is absorbed between the two.", "The transition across r²SCAN+U's least direct gap is weak: its Kane energy 2|p|²/m is 0.01 eV, as a mean over polarisations (0.04 along a, 0.00 along b and 0.00 along c). That is summed over the 2 transitions within about 0.03 eV of the lowest. The first transition at that point whose mean Kane energy is 1 eV or more lies 1.02 eV higher.", "Direct absorption that is under 1 per μm, but can still matter in a thick piece, begins at the least direct gap of 4.18 eV.", "The polarisations' onsets lie close together: their spread, from where one reaches 1 per μm to where all do, is 0.06 eV.", "Up to 11 eV, the mean ε₂, smoothed by 0.1 eV, has a peak of 12 at 5.6 eV.", "The order of its spins splits polarisations that the given structure makes alike, so the spread of the onsets is unsure, and the birefringence may owe something to that order."]}, "run_times": {"this_property": ["HSE06 single point with band energies (52 atoms, 15 k-points, bands at 8 k-points, spin-polarised): 2.8 min on 32 vCPUs (Intel Xeon).", "r²SCAN+U single point with independent-particle optics (52 atoms, 120 k-points, 60-point k-mesh for the optics, 531 bands, k·p interpolation between the k-points, spin-polarised): 9.7 min on 16 vCPUs (AMD EPYC).", "r²SCAN+U single point with independent-particle optics (52 atoms, 120 k-points, 1 k-point for the optics, 182 empty bands, spin-polarised): 12 min on 16 vCPUs (AMD EPYC).", "Together these used 7.2 vCPU-hours."]}}